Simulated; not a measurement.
{"formula": "CaPd2Zn9", "space_group": "I4_1/amd", "property": "Bader charges", "method": {"name": "r²SCAN, with Bader's analysis of the density", "program": "our DFT code", "known_error": "In our tests on over 100 crystals, our DFT code's and VASP's mean charges of an element differed by 0.01 e in the median, and by about 0.3 e at most, in perchlorates, where our DFT code's match a calculation with all the electrons."}, "notes": ["Sites are numbered by element in the order of the structure's list, and are given only where an element's atoms differ by 0.05 e or more.", "A Bader charge is not an oxidation state: in a salt it's usually smaller, and in an alloy it also counts how the atoms share the space.", "Our own script averages the atoms' charges, and gives any maximum of the density on a bond between two like atoms of a non-metal or metalloid to those atoms.", "Electrons between the atoms, as in an electride, count as an atom's unless the density has a maximum there."], "values": {"mean_charges_e": {"Ca": 1.42, "Pd": -0.83, "Zn": 0.03}, "charges_of_unlike_sites_e": {"Zn1": 0.26, "Zn2": 0.0}, "mean_basin_volumes_Å3": {"Ca": 14.5, "Pd": 19.3, "Zn": 15.2}}, "structure": {"origin_choice": 2, "cell": {"a": 10.48, "c": 6.907}, "sites": [["Ca", "4a", 0, 0.75, 0.125], ["Pd", "8d", 0, 0, 0.5], ["Zn", "4b", 0, 0.25, 0.375], ["Zn", "32i", 0.1218, 0.0414, 0.1797]], "relaxed_in": "r²SCAN", "starting_structure": "a calculated one from the Alexandria database"}, "ground_state": {"method": "r²SCAN", "program": "our DFT code", "energy_above_hull_meV_per_atom": 14, "magnetic_order": "none"}, "run_times": {"this_property": ["Our DFT code, r²SCAN single point with Bader charges (24 atoms, 256 k-points): 34 s on 16 vCPUs (Intel Xeon)."]}}